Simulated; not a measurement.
{"formula": "MgMoF6", "space_group": "C2/m", "property": "band gap", "method": {"name": "HSE06, without phonons or spin–orbit coupling", "program": "dft", "known_error": "In our one test on a magnet of a 4d or 5d metal HSE06's gap was about 2 eV wider than the measured one, and in 44 magnetic insulators of 3d metals it missed by 0.7 eV on average."}, "notes": ["Whether the gap is direct is judged in the zone of the magnetic cell, which is twice as large as the crystal's primitive cell and folds its bands.", "An atomic sphere holds only a third to three quarters of a 4d or 5d ion's spin.", "The remaining notes are on the crystal's structure and ground state.", "r²SCAN+U+rVV10 can choose the wrong magnetic order, or give one to a crystal that really has none."], "caution": "The crystal's structure or ground state is in some doubt; see the notes after the results.", "values": {"band_gap_eV": 2.31, "gap_type": "indirect, but nearly direct", "least_direct_gap_eV": 2.33, "sizes_of_the_largest_moments_within_atomic_spheres_μB": {"Mo": 1.1}}, "structure": {"cell": {"a": 5.009, "b": 8.136, "c": 5.009, "beta": 102.42}, "sites": [["Mg", "2a", 0, 0, 0], ["Mo", "2d", 0, 0.5, 0.5], ["F", "4i", 0.2526, 0, 0.7493], ["F", "8j", 0.2489, 0.3492, 0.7474]], "relaxed_in": "r²SCAN+U+rVV10 (U = 2.7 eV on Mo)", "starting_structure": "a calculated one from the Alexandria database"}, "ground_state": {"method": "r²SCAN+U+rVV10", "program": "dft", "energy_above_hull_meV_per_atom": 59, "band_gap_eV": 1.9, "magnetic_order": "antiferromagnetic"}, "notes_on_the_results": {"notes": ["The remaining notes are on the crystal's structure and ground state.", "The crystal lies 59 meV per atom above another structure of this formula, one from the Materials Project in space group R-3.", "The gap in r²SCAN+U+rVV10 may be too narrow, but a U on Mo or W can also open a gap in a crystal that is really a metal."]}, "run_times": {"this_property": ["HSE06 single point with band energies, 2 runs (16 atoms, 36 k-points, bands at 4 k-points, spin-polarised): 38 to 39 s each on 16 vCPUs (Intel Xeon).", "PBEsol+U single point, 2 runs (16 atoms, 12 k-points, spin-polarised): 3 to 4 s each on 4 vCPUs (AMD EPYC).", "PBEsol+U search for the lowest filling of the orbitals (16 atoms, 12 k-points, spin-polarised, light settings): 14 s on 4 vCPUs (AMD EPYC).", "Together these used 22 vCPU-minutes."]}}